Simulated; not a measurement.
{"formula": "CaTa2O6", "space_group": "Pnma", "property": "Seebeck coefficient against doping and temperature", "of": {"carriers": "electrons"}, "method": {"name": "Boltzmann equation at a constant relaxation time, on r²SCAN's bands with spin–orbit coupling", "program": "The DFT code and BoltzTraP2 26.3.1", "known_error": "In our only tests with gaps over 1 eV in r²SCAN, on three oxides and TiCoSb, whose gaps reach 2.2 eV, it fell short of all 14 measured coefficients, typically by a third. Our checks add no k-points between the lines that a note describes, so a value can occasionally be off by several times what they show, above all where many bands cross near an edge, as in a supercell."}, "notes": ["Each mass is that of one parabolic band with as many electrons and the same conductivity or Seebeck coefficient.", "While one sign of carrier conducts, the coefficient depends on how the relaxation time changes with energy, and not on its length. The second set of values has scattering in proportion to the density of states, which in doped crystals missed measurements by more, nearly always falling short, and sometimes had the wrong sign.", "Doping only moves the Fermi level in the static crystal's bands, which is crude at 10²¹ per cm³. Phonon drag and polarons are left out, and whether the crystal can be so doped or so heated isn't calculated.", "The remaining notes are on the crystal's structure and ground state.", "In a wide-gap oxide of Ti, V, Nb, Ta, Mo or W, the gap in r²SCAN is typically 0 to 15% below the measured edge of absorption, by our tests."], "caution": "Some of these results are doubtful; see the notes after them.", "values": {"net_doping_per_cm3": [1e+18, 1e+19, 1e+20, 1e+21], "seebeck_coefficient_microvolt_per_K": {"300 K": [-596, -399, -210, -79], "600 K": [-699, -501, -306, -136], "900 K": [-753, -555, -358, -172]}, "seebeck_coefficient_with_scattering_by_density_of_states_microvolt_per_K": {"300 K": [-540, -343, -157, -26], "600 K": [-635, -437, -244, -95], "900 K": [-700, -502, -307, -139]}, "seebeck_coefficient_by_axis_microvolt_per_K": {"a": {"300 K": [-581, -384, -193, null], "600 K": [-650, -452, -255, -62], "900 K": [-690, -492, -294, -102]}, "b": {"300 K": [-607, -409, -222, -98], "600 K": [-722, -524, -329, -156], "900 K": [-774, -576, -378, -187]}, "c": {"300 K": [-579, -382, -192, -31], "600 K": [-651, -453, -256, -67], "900 K": [-691, -493, -295, -104]}}, "conductivity_over_relaxation_time_1e18_per_ohm_m_s": {"300 K": [0.017, 0.17, 1.6, 14], "600 K": [0.015, 0.15, 1.5, 13], "900 K": [0.014, 0.14, 1.4, 13]}, "conductivity_over_relaxation_time_by_axis_1e18_per_ohm_m_s": {"a": {"300 K": [0.017, 0.17, 1.6, 9.8], "600 K": [0.012, 0.12, 1.1, 7.1], "900 K": [0.0082, 0.082, 0.79, 5.5]}, "b": {"300 K": [0.029, 0.29, 3.0, 31], "600 K": [0.031, 0.31, 3.1, 32], "900 K": [0.031, 0.31, 3.1, 31]}, "c": {"300 K": [0.0039, 0.039, 0.37, 2.2], "600 K": [0.0027, 0.027, 0.26, 1.7], "900 K": [0.0019, 0.019, 0.18, 1.3]}}, "fermi_level_above_the_conduction_band_bottom_eV": {"300 K": [-0.11, -0.05, 0.02, 0.14], "600 K": [-0.29, -0.17, -0.04, 0.12], "900 K": [-0.49, -0.31, -0.12, 0.09]}, "conductivity_mass_in_electron_masses": {"300 K": [1.7, 1.7, 1.7, 2.0], "600 K": [1.9, 1.9, 1.9, 2.1], "900 K": [2.1, 2.1, 2.1, 2.2]}, "seebeck_mass_in_electron_masses": {"300 K": [2.2, 2.2, 2.3, 2.7], "600 K": [2.5, 2.5, 2.5, 2.7], "900 K": [2.5, 2.5, 2.5, 2.5]}, "highest_power_factor_over_relaxation_time_1e10_W_per_m_K2_s": {"300 K": 8.9, "600 K": 25, "900 K": 38}, "doping_at_that_power_factor_per_cm3": {"300 K": 1e+21, "600 K": 9e+20, "900 K": 1e+21}, "seebeck_coefficient_at_that_power_factor_microvolt_per_K": {"300 K": -79, "600 K": -141, "900 K": -172}, "with_a_coefficient_of_at_least_100_microvolt_per_K": {"highest_power_factor_over_relaxation_time_1e10_W_per_m_K2_s": {"300 K": null}, "doping_at_that_power_factor_per_cm3": {"300 K": null}, "seebeck_coefficient_at_that_power_factor_microvolt_per_K": {"300 K": null}}, "gap_of_these_bands_eV": 4.06}, "structure": {"cell": {"a": 11.095, "b": 7.505, "c": 5.362}, "sites": [["Ca", "4c", 0.0418, 0.25, 0.0417], ["Ta", "8d", 0.1412, 0.5056, 0.5378], ["O", "4c", 0.1448, 0.25, 0.4479], ["O", "4c", 0.378, 0.25, 0.1629], ["O", "8d", 0.024, 0.5406, 0.2711], ["O", "8d", 0.2123, 0.061, 0.8702]], "relaxed_in": "r²SCAN", "starting_structure": "a measured one from the Crystallography Open Database"}, "ground_state": {"method": "r²SCAN", "program": "dft", "energy_above_hull_meV_per_atom": 0, "magnetic_order": "none"}, "notes_on_the_results": {"notes": ["The bands have a gap of 4.06 eV, against a gap of 4.09 eV without spin–orbit coupling.", "Within 0.3 eV of their bottom, the conduction bands have minima at Γ (one valley), at the zone-boundary point k = (0, 0, 0.5) (one valley, 0.15 eV higher) and at Γ (one valley, 0.16 eV higher). Here k is in the reciprocal axes of the conventional cell. Valleys with a barrier of under 15 meV between them count as one. Where two bands cross, the interpolation can make the crossing look like a valley.", "The sums count the calculated bands' states within 1.2 eV of the band edges, with BoltzTraP2's limit on the Fermi function's argument (fd._FD_XMAX) set to 60. For the second set, our script finds the mean squared velocity at each energy in bins of 0.005 meV, on up to eight randomly shifted k-meshes.", "BoltzTraP2 interpolated the bands from 265 k-points that symmetry leaves distinct, and misses further points near the edges by about 2 meV. The crystal's lattice planes lie up to 11.1 Å apart, so each k-point near a band edge was put on a line of 12 across the zone, at right angles to those planes. As a check, the sums were repeated with lines of half as many, and with a Fourier series that is smoother from one line to the next, each time with other random shifts. That changes the given tables of Seebeck coefficients and conductivities by 5% or less, with a coefficient's size taken as at least 86 μV/K and at most 500. Any that it changes by over 5%, or doesn't give, is null, as is an axis's coefficient wherever its conductivity is. So is any mass or power factor that rests on one, or itself changes by over 10%, or whose best doping isn't settled.", "The values without an axis are for grains of all orientations side by side. It can conduct under 5% as well along c as it does at best, so the coefficient there is of little use.", "The highest power factor is sought among the dopings of 10¹⁷ to 10²¹ per cm³ that give the coefficient the carriers' own sign, and leave the Fermi level within 0.5 eV of the gap. At 300 and 900 K it is still rising at one of those limits. At 300 K its coefficient is under 100 μV/K in size, so the carriers' own conduction of heat would leave a poor thermoelectric."]}, "run_times": {"this_property": ["r²SCAN+SOC single point with band energies, 5 runs (36 atoms, 24 k-points): from 33 s (bands at 9 k-points) to 2.5 min (bands at 74 k-points) on 16 vCPUs, summing to 7.8 min.", "BoltzTraP2, band interpolation and Boltzmann transport, 3 runs (36 atoms, 36 bands): from 64 s (147 irreducible k-points) to 74 s (265 irreducible k-points) on 4 vCPUs (AMD EPYC), summing to 3.5 min.", "BoltzTraP2, band interpolation and search for valleys (36 atoms, 36 bands, 122 irreducible k-points): 2 s on 4 vCPUs (Intel Xeon).", "Together these used 2.3 vCPU-hours."]}}